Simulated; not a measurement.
{"formula": "CaCuAs2O7", "space_group": "P2_1/c", "property": "shifts of the vibrations at Γ with pressure", "method": {"name": "harmonic modes at Γ, from force constants by displacements in r²SCAN, in cells with 2% less and more volume, with the shape and atoms relaxed, in the same magnetic order", "program": "The DFT code, with our own scripts for the modes and their slopes", "known_error": "We haven't tested a magnet's slopes against measurement, but in 14 insulators without moments, half of 62 measured slopes, all under 10 cm⁻¹ per GPa, were met within 0.4."}, "notes": ["A Grüneisen parameter is −d ln ν/d ln V, and a slope is that times the frequency over the bulk modulus, both at zero pressure and 0 K.", "In our tests, two codes' Grüneisen parameters differed by up to 0.15 for lines above 170 cm⁻¹, and mostly by up to 0.4 for those from 90 to 150, and none under 90 was compared. For a line near 90 cm⁻¹ that pressure softens fast, they were −5.9 and −4.4.", "Polar modes are taken at their transverse frequencies.", "The cell's angles change too, so the axes' changes needn't add up to the volume's.", "The remaining notes are on the crystal's structure and ground state.", "r²SCAN can choose the wrong magnetic order, or give one to a crystal that really has none."], "caution": "The crystal's structure or ground state is in some doubt; see the notes after the results.", "structure": {"cell": {"a": 7.224, "b": 8.934, "c": 9.268, "beta": 109.42}, "sites": [["Ca", "4e", 0.2487, 0.0659, 0.4428], ["Cu", "4e", 0.2158, 0.0516, 0.8186], ["As", "4e", 0.0221, 0.6992, 0.4554], ["As", "4e", 0.4193, 0.7389, 0.7353], ["O", "4e", 0.0048, 0.5886, 0.3052], ["O", "4e", 0.0103, 0.6196, 0.915], ["O", "4e", 0.1532, 0.1781, 0.9645], ["O", "4e", 0.249, 0.6406, 0.5827], ["O", "4e", 0.3487, 0.5809, 0.2166], ["O", "4e", 0.3672, 0.2294, 0.7995], ["O", "4e", 0.4259, 0.644, 0.8916]], "relaxed_in": "r²SCAN", "starting_structure": "a measured one from the Crystallography Open Database"}, "values": {"highest_mode_slope_cm-1_per_GPa": 6.2, "highest_mode_gruneisen_parameter": 0.53, "least_gruneisen_parameter_of_modes_from_50_cm-1": -0.2, "modes": [{"frequency_cm-1": 68, "symmetry": "Ag", "allowed_in": "Raman", "gruneisen_parameter": 3.8, "slope_cm-1_per_GPa": 3.2, "kinetic_energy_and_motion": "As 48%, O 32%, Ca 16%; shifts As₂O₇ groups"}, {"frequency_cm-1": 76, "symmetry": "Bg", "allowed_in": "Raman", "gruneisen_parameter": 0.5, "slope_cm-1_per_GPa": 0.5, "kinetic_energy_and_motion": "O 44%, As 30%, Cu 16%"}, {"frequency_cm-1": 80, "symmetry": "Au", "allowed_in": "infrared", "gruneisen_parameter": 3.6, "slope_cm-1_per_GPa": 3.6, "kinetic_energy_and_motion": "As 52%, O 27%, Ca 17%; shifts As₂O₇ groups"}, {"frequency_cm-1": 94, "symmetry": "Bg", "allowed_in": "Raman", "gruneisen_parameter": 0.8, "slope_cm-1_per_GPa": 1.0, "kinetic_energy_and_motion": "As 46%, O 24%, Ca 18%; shifts As₂O₇ groups"}, {"frequency_cm-1": 95, "symmetry": "Ag", "allowed_in": "Raman", "gruneisen_parameter": 1.4, "slope_cm-1_per_GPa": 1.6, "kinetic_energy_and_motion": "O 44%, Cu 38%, As 16%"}, {"frequency_cm-1": 98, "symmetry": "Bu", "allowed_in": "infrared", "gruneisen_parameter": 0.4, "slope_cm-1_per_GPa": 0.5, "kinetic_energy_and_motion": "O 64%, As 22%"}, {"frequency_cm-1": 100, "symmetry": "Au", "allowed_in": "infrared", "gruneisen_parameter": 0.7, "slope_cm-1_per_GPa": 0.8, "kinetic_energy_and_motion": "O 51%, As 34%"}, {"frequency_cm-1": 101, "symmetry": "Ag", "allowed_in": "Raman", "gruneisen_parameter": 2.5, "slope_cm-1_per_GPa": 3.1, "kinetic_energy_and_motion": "As 39%, O 38%, Cu 17%"}, {"frequency_cm-1": 112, "symmetry": "Ag", "allowed_in": "Raman", "gruneisen_parameter": 0.5, "slope_cm-1_per_GPa": 0.8, "kinetic_energy_and_motion": "O 67%"}, {"frequency_cm-1": 114, "symmetry": "Au", "allowed_in": "infrared", "gruneisen_parameter": 1.3, "slope_cm-1_per_GPa": 1.9, "kinetic_energy_and_motion": "Cu 59%, O 30%"}, {"frequency_cm-1": 115, "symmetry": "Bu", "allowed_in": "infrared", "gruneisen_parameter": 1.6, "slope_cm-1_per_GPa": 2.3, "kinetic_energy_and_motion": "Cu 39%, O 36%"}, {"frequency_cm-1": 118, "symmetry": "Ag", "allowed_in": "Raman", "gruneisen_parameter": 0.7, "slope_cm-1_per_GPa": 1.0, "kinetic_energy_and_motion": "Cu 35%, O 34%, As 30%"}, {"frequency_cm-1": 122, "symmetry": "Au", "allowed_in": "infrared", "gruneisen_parameter": -0.2, "slope_cm-1_per_GPa": -0.3, "kinetic_energy_and_motion": "O 35%, Cu 34%, As 29%"}, {"frequency_cm-1": 122, "symmetry": "Bg", "allowed_in": "Raman", "gruneisen_parameter": 2.6, "slope_cm-1_per_GPa": 4.0, "kinetic_energy_and_motion": "O 36%, As 23%, Cu 21%"}, {"frequency_cm-1": 127, "symmetry": "Bg", "allowed_in": "Raman", "gruneisen_parameter": 1.3, "slope_cm-1_per_GPa": 2.1, "kinetic_energy_and_motion": "Cu 37%, Ca 25%, As 24%"}, {"frequency_cm-1": 131, "symmetry": "Bu", "allowed_in": "infrared", "gruneisen_parameter": 1.7, "slope_cm-1_per_GPa": 2.8, "kinetic_energy_and_motion": "As 41%, O 38%"}, {"frequency_cm-1": 132, "symmetry": "Bg", "allowed_in": "Raman", "gruneisen_parameter": 1.1, "slope_cm-1_per_GPa": 1.9, "kinetic_energy_and_motion": "O 34%, As 31%, Cu 29%"}, {"frequency_cm-1": 135, "symmetry": "Ag", "allowed_in": "Raman", "gruneisen_parameter": 2.1, "slope_cm-1_per_GPa": 3.5, "kinetic_energy_and_motion": "Ca 57%, As 23%"}, {"frequency_cm-1": 145, "symmetry": "Bu", "allowed_in": "infrared", "gruneisen_parameter": 1.0, "slope_cm-1_per_GPa": 1.9, "kinetic_energy_and_motion": "Ca 35%, Cu 29%, O 27%"}, {"frequency_cm-1": 145, "symmetry": "Bg", "allowed_in": "Raman", "gruneisen_parameter": 1.1, "slope_cm-1_per_GPa": 1.9, "kinetic_energy_and_motion": "O 45%, Cu 25%, As 16%"}, {"frequency_cm-1": 145, "symmetry": "Au", "allowed_in": "infrared", "gruneisen_parameter": 1.6, "slope_cm-1_per_GPa": 3.0, "kinetic_energy_and_motion": "Ca 51%, O 21%"}, {"frequency_cm-1": 147, "symmetry": "Bg", "allowed_in": "Raman", "gruneisen_parameter": 0.3, "slope_cm-1_per_GPa": 0.5, "kinetic_energy_and_motion": "O 63%, As 21%"}, {"frequency_cm-1": 148, "symmetry": "Bu", "allowed_in": "infrared", "gruneisen_parameter": 1.7, "slope_cm-1_per_GPa": 3.1, "kinetic_energy_and_motion": "Ca 37%, Cu 23%, O 22%"}, {"frequency_cm-1": 160, "symmetry": "Au", "allowed_in": "infrared", "gruneisen_parameter": 1.2, "slope_cm-1_per_GPa": 2.5, "kinetic_energy_and_motion": "As 37%, O 29%, Ca 23%"}, {"frequency_cm-1": 161, "symmetry": "Ag", "allowed_in": "Raman", "gruneisen_parameter": 0.6, "slope_cm-1_per_GPa": 1.3, "kinetic_energy_and_motion": "O 31%, As 27%, Cu 23%"}, {"frequency_cm-1": 165, "symmetry": "Bg", "allowed_in": "Raman", "gruneisen_parameter": 1.0, "slope_cm-1_per_GPa": 2.0, "kinetic_energy_and_motion": "O 39%, As 37%"}, {"frequency_cm-1": 167, "symmetry": "Ag", "allowed_in": "Raman", "gruneisen_parameter": 1.8, "slope_cm-1_per_GPa": 3.6, "kinetic_energy_and_motion": "O 53%, As 26%"}, {"frequency_cm-1": 168, "symmetry": "Au", "allowed_in": "infrared", "gruneisen_parameter": 1.0, "slope_cm-1_per_GPa": 2.1, "kinetic_energy_and_motion": "O 46%, Ca 33%, As 17%"}, {"frequency_cm-1": 168, "symmetry": "Bu", "allowed_in": "infrared", "gruneisen_parameter": 1.0, "slope_cm-1_per_GPa": 2.0, "kinetic_energy_and_motion": "O 60%, Cu 17%; bends As₂O₇ groups"}, {"frequency_cm-1": 175, "symmetry": "Bu", "allowed_in": "infrared", "gruneisen_parameter": 1.0, "slope_cm-1_per_GPa": 2.2, "kinetic_energy_and_motion": "O 62%, As 27%; turns As₂O₇ groups"}, {"frequency_cm-1": 178, "symmetry": "Ag", "allowed_in": "Raman", "gruneisen_parameter": 0.3, "slope_cm-1_per_GPa": 0.7, "kinetic_energy_and_motion": "O 37%, As 31%, Cu 16%"}, {"frequency_cm-1": 180, "symmetry": "Au", "allowed_in": "infrared", "gruneisen_parameter": 1.51, "slope_cm-1_per_GPa": 3.4, "kinetic_energy_and_motion": "O 65%, As 16%, Ca 16%"}, {"frequency_cm-1": 188, "symmetry": "Bg", "allowed_in": "Raman", "gruneisen_parameter": 1.36, "slope_cm-1_per_GPa": 3.2, "kinetic_energy_and_motion": "As 41%, O 35%, Ca 23%"}, {"frequency_cm-1": 188, "symmetry": "Ag", "allowed_in": "Raman", "gruneisen_parameter": 1.62, "slope_cm-1_per_GPa": 3.8, "kinetic_energy_and_motion": "O 58%, Cu 16%"}, {"frequency_cm-1": 190, "symmetry": "Bu", "allowed_in": "infrared", "gruneisen_parameter": 1.05, "slope_cm-1_per_GPa": 2.5, "kinetic_energy_and_motion": "O 49%, Ca 29%, As 19%"}, {"frequency_cm-1": 194, "symmetry": "Bg", "allowed_in": "Raman", "gruneisen_parameter": 1.01, "slope_cm-1_per_GPa": 2.4, "kinetic_energy_and_motion": "O 66%"}, {"frequency_cm-1": 195, "symmetry": "Au", "allowed_in": "infrared", "gruneisen_parameter": 2.3, "slope_cm-1_per_GPa": 5.6, "kinetic_energy_and_motion": "O 52%, As 26%, Ca 22%; bends As₂O₇ groups"}, {"frequency_cm-1": 199, "symmetry": "Au", "allowed_in": "infrared", "gruneisen_parameter": 1.02, "slope_cm-1_per_GPa": 2.5, "kinetic_energy_and_motion": "O 61%, Ca 19%"}, {"frequency_cm-1": 200, "symmetry": "Bu", "allowed_in": "infrared", "gruneisen_parameter": 1.33, "slope_cm-1_per_GPa": 3.3, "kinetic_energy_and_motion": "Ca 40%, As 31%, O 21%"}, {"frequency_cm-1": 205, "symmetry": "Bg", "allowed_in": "Raman", "gruneisen_parameter": 0.7, "slope_cm-1_per_GPa": 1.8, "kinetic_energy_and_motion": "O 48%, Ca 34%"}, {"frequency_cm-1": 209, "symmetry": "Au", "allowed_in": "infrared", "gruneisen_parameter": 0.54, "slope_cm-1_per_GPa": 1.4, "kinetic_energy_and_motion": "O 52%, Cu 33%"}, {"frequency_cm-1": 213, "symmetry": "Ag", "allowed_in": "Raman", "gruneisen_parameter": 1.02, "slope_cm-1_per_GPa": 2.7, "kinetic_energy_and_motion": "Ca 35%, O 35%, As 18%"}, {"frequency_cm-1": 218, "symmetry": "Ag", "allowed_in": "Raman", "gruneisen_parameter": 0.94, "slope_cm-1_per_GPa": 2.6, "kinetic_energy_and_motion": "O 55%, Ca 27%"}, {"frequency_cm-1": 222, "symmetry": "Bg", "allowed_in": "Raman", "gruneisen_parameter": 1.24, "slope_cm-1_per_GPa": 3.4, "kinetic_energy_and_motion": "O 51%, Cu 24%, Ca 20%"}, {"frequency_cm-1": 223, "symmetry": "Au", "allowed_in": "infrared", "gruneisen_parameter": 0.39, "slope_cm-1_per_GPa": 1.1, "kinetic_energy_and_motion": "O 50%, Ca 36%"}, {"frequency_cm-1": 229, "symmetry": "Bu", "allowed_in": "infrared", "gruneisen_parameter": 0.83, "slope_cm-1_per_GPa": 2.4, "kinetic_energy_and_motion": "O 53%, Cu 26%, As 18%"}, {"frequency_cm-1": 232, "symmetry": "Bg", "allowed_in": "Raman", "gruneisen_parameter": 0.75, "slope_cm-1_per_GPa": 2.2, "kinetic_energy_and_motion": "O 46%, Ca 27%, As 21%"}, {"frequency_cm-1": 242, "symmetry": "Ag", "allowed_in": "Raman", "gruneisen_parameter": 1.38, "slope_cm-1_per_GPa": 4.2, "kinetic_energy_and_motion": "O 48%, Cu 20%, As 16%"}, {"frequency_cm-1": 250, "symmetry": "Bu", "allowed_in": "infrared", "gruneisen_parameter": 0.73, "slope_cm-1_per_GPa": 2.3, "kinetic_energy_and_motion": "O 56%, As 20%, Cu 16%; bends As₂O₇ groups"}, {"frequency_cm-1": 250, "symmetry": "Bg", "allowed_in": "Raman", "gruneisen_parameter": 1.17, "slope_cm-1_per_GPa": 3.6, "kinetic_energy_and_motion": "O 44%, Ca 41%"}, {"frequency_cm-1": 250, "symmetry": "Au", "allowed_in": "infrared", "gruneisen_parameter": 0.94, "slope_cm-1_per_GPa": 2.9, "kinetic_energy_and_motion": "O 69%; bends As₂O₇ groups"}, {"frequency_cm-1": 250, "symmetry": "Ag", "allowed_in": "Raman", "gruneisen_parameter": 0.81, "slope_cm-1_per_GPa": 2.5, "kinetic_energy_and_motion": "O 49%, Ca 31%"}, {"frequency_cm-1": 259, "symmetry": "Bg", "allowed_in": "Raman", "gruneisen_parameter": 1.03, "slope_cm-1_per_GPa": 3.3, "kinetic_energy_and_motion": "O 58%, Cu 16%; bends As₂O₇ groups"}, {"frequency_cm-1": 263, "symmetry": "Au", "allowed_in": "infrared", "gruneisen_parameter": 1.31, "slope_cm-1_per_GPa": 4.3, "kinetic_energy_and_motion": "O 60%, As 19%, Cu 19%"}, {"frequency_cm-1": 264, "symmetry": "Bu", "allowed_in": "infrared", "gruneisen_parameter": 0.79, "slope_cm-1_per_GPa": 2.6, "kinetic_energy_and_motion": "O 57%, As 27%; bends As₂O₇ groups"}, {"frequency_cm-1": 266, "symmetry": "Ag", "allowed_in": "Raman", "gruneisen_parameter": 1.1, "slope_cm-1_per_GPa": 3.6, "kinetic_energy_and_motion": "O 74%; bends As₂O₇ groups"}, {"frequency_cm-1": 271, "symmetry": "Bu", "allowed_in": "infrared", "gruneisen_parameter": 0.66, "slope_cm-1_per_GPa": 2.2, "kinetic_energy_and_motion": "Ca 44%, O 34%"}, {"frequency_cm-1": 281, "symmetry": "Bg", "allowed_in": "Raman", "gruneisen_parameter": 0.78, "slope_cm-1_per_GPa": 2.8, "kinetic_energy_and_motion": "O 80%; bends As₂O₇ groups"}, {"frequency_cm-1": 285, "symmetry": "Ag", "allowed_in": "Raman", "gruneisen_parameter": 0.99, "slope_cm-1_per_GPa": 3.5, "kinetic_energy_and_motion": "O 55%, As 22%"}, {"frequency_cm-1": 294, "symmetry": "Au", "allowed_in": "infrared", "gruneisen_parameter": 0.69, "slope_cm-1_per_GPa": 2.5, "kinetic_energy_and_motion": "O 60%, As 20%; bends As₂O₇ groups"}, {"frequency_cm-1": 294, "symmetry": "Bu", "allowed_in": "infrared", "gruneisen_parameter": 0.83, "slope_cm-1_per_GPa": 3.0, "kinetic_energy_and_motion": "O 67%, Cu 18%; bends As₂O₇ groups"}, {"frequency_cm-1": 300, "symmetry": "Ag", "allowed_in": "Raman", "gruneisen_parameter": 0.39, "slope_cm-1_per_GPa": 1.4, "kinetic_energy_and_motion": "O 66%, As 21%; bends As₂O₇ groups"}, {"frequency_cm-1": 304, "symmetry": "Au", "allowed_in": "infrared", "gruneisen_parameter": 0.95, "slope_cm-1_per_GPa": 3.6, "kinetic_energy_and_motion": "O 63%, As 21%; bends As₂O₇ groups"}, {"frequency_cm-1": 304, "symmetry": "Bu", "allowed_in": "infrared", "gruneisen_parameter": 0.39, "slope_cm-1_per_GPa": 1.5, "kinetic_energy_and_motion": "O 79%; bends As₂O₇ groups"}, {"frequency_cm-1": 308, "symmetry": "Bg", "allowed_in": "Raman", "gruneisen_parameter": 1.2, "slope_cm-1_per_GPa": 4.6, "kinetic_energy_and_motion": "O 73%; bends As₂O₇ groups"}, {"frequency_cm-1": 314, "symmetry": "Au", "allowed_in": "infrared", "gruneisen_parameter": 0.27, "slope_cm-1_per_GPa": 1.1, "kinetic_energy_and_motion": "O 60%, As 23%; bends As₂O₇ groups"}, {"frequency_cm-1": 316, "symmetry": "Ag", "allowed_in": "Raman", "gruneisen_parameter": 1.02, "slope_cm-1_per_GPa": 4.0, "kinetic_energy_and_motion": "O 71%; bends As₂O₇ groups"}, {"frequency_cm-1": 324, "symmetry": "Bg", "allowed_in": "Raman", "gruneisen_parameter": 0.8, "slope_cm-1_per_GPa": 3.2, "kinetic_energy_and_motion": "O 60%, As 27%; bends As₂O₇ groups"}, {"frequency_cm-1": 325, "symmetry": "Bu", "allowed_in": "infrared", "gruneisen_parameter": 0.88, "slope_cm-1_per_GPa": 3.6, "kinetic_energy_and_motion": "O 71%; bends As₂O₇ groups"}, {"frequency_cm-1": 330, "symmetry": "Bu", "allowed_in": "infrared", "gruneisen_parameter": 0.7, "slope_cm-1_per_GPa": 2.9, "kinetic_energy_and_motion": "O 70%, As 27%; bends As₂O₇ groups"}, {"frequency_cm-1": 339, "symmetry": "Ag", "allowed_in": "Raman", "gruneisen_parameter": 0.92, "slope_cm-1_per_GPa": 3.9, "kinetic_energy_and_motion": "O 81%; bends As₂O₇ groups"}, {"frequency_cm-1": 346, "symmetry": "Bg", "allowed_in": "Raman", "gruneisen_parameter": 0.76, "slope_cm-1_per_GPa": 3.3, "kinetic_energy_and_motion": "O 82%, As 16%; bends As₂O₇ groups"}, {"frequency_cm-1": 348, "symmetry": "Bu", "allowed_in": "infrared", "gruneisen_parameter": 0.71, "slope_cm-1_per_GPa": 3.1, "kinetic_energy_and_motion": "O 82%; bends As₂O₇ groups"}, {"frequency_cm-1": 349, "symmetry": "Au", "allowed_in": "infrared", "gruneisen_parameter": 0.94, "slope_cm-1_per_GPa": 4.1, "kinetic_energy_and_motion": "O 81%; bends As₂O₇ groups"}, {"frequency_cm-1": 355, "symmetry": "Au", "allowed_in": "infrared", "gruneisen_parameter": 0.76, "slope_cm-1_per_GPa": 3.4, "kinetic_energy_and_motion": "O 76%; bends As₂O₇ groups"}, {"frequency_cm-1": 360, "symmetry": "Ag", "allowed_in": "Raman", "gruneisen_parameter": 0.17, "slope_cm-1_per_GPa": 0.8, "kinetic_energy_and_motion": "O 72%, As 23%; bends As₂O₇ groups"}, {"frequency_cm-1": 362, "symmetry": "Bg", "allowed_in": "Raman", "gruneisen_parameter": 0.61, "slope_cm-1_per_GPa": 2.8, "kinetic_energy_and_motion": "O 64%, As 25%; bends As₂O₇ groups"}, {"frequency_cm-1": 387, "symmetry": "Ag", "allowed_in": "Raman", "gruneisen_parameter": 0.91, "slope_cm-1_per_GPa": 4.4, "kinetic_energy_and_motion": "O 83%; bends As₂O₇ groups"}, {"frequency_cm-1": 387, "symmetry": "Au", "allowed_in": "infrared", "gruneisen_parameter": 0.65, "slope_cm-1_per_GPa": 3.1, "kinetic_energy_and_motion": "O 72%, As 23%; bends As₂O₇ groups"}, {"frequency_cm-1": 391, "symmetry": "Bu", "allowed_in": "infrared", "gruneisen_parameter": 1.3, "slope_cm-1_per_GPa": 6.3, "kinetic_energy_and_motion": "O 81%; bends As₂O₇ groups"}, {"frequency_cm-1": 392, "symmetry": "Bu", "allowed_in": "infrared", "gruneisen_parameter": 0.37, "slope_cm-1_per_GPa": 1.8, "kinetic_energy_and_motion": "O 74%, As 22%; bends As₂O₇ groups"}, {"frequency_cm-1": 403, "symmetry": "Au", "allowed_in": "infrared", "gruneisen_parameter": 0.42, "slope_cm-1_per_GPa": 2.1, "kinetic_energy_and_motion": "O 86%; bends As₂O₇ groups"}, {"frequency_cm-1": 404, "symmetry": "Ag", "allowed_in": "Raman", "gruneisen_parameter": 0.1, "slope_cm-1_per_GPa": 0.5, "kinetic_energy_and_motion": "O 72%, As 27%; bends As₂O₇ groups"}, {"frequency_cm-1": 406, "symmetry": "Bg", "allowed_in": "Raman", "gruneisen_parameter": 0.28, "slope_cm-1_per_GPa": 1.4, "kinetic_energy_and_motion": "O 84%; bends As₂O₇ groups"}, {"frequency_cm-1": 408, "symmetry": "Bg", "allowed_in": "Raman", "gruneisen_parameter": 0.96, "slope_cm-1_per_GPa": 4.9, "kinetic_energy_and_motion": "O 81%; bends As₂O₇ groups"}, {"frequency_cm-1": 441, "symmetry": "Bg", "allowed_in": "Raman", "gruneisen_parameter": 0.65, "slope_cm-1_per_GPa": 3.6, "kinetic_energy_and_motion": "O 83%; bends As₂O₇ groups"}, {"frequency_cm-1": 448, "symmetry": "Ag", "allowed_in": "Raman", "gruneisen_parameter": 1.12, "slope_cm-1_per_GPa": 6.2, "kinetic_energy_and_motion": "O 88%; bends As₂O₇ groups"}, {"frequency_cm-1": 455, "symmetry": "Ag", "allowed_in": "Raman", "gruneisen_parameter": 0.52, "slope_cm-1_per_GPa": 2.9, "kinetic_energy_and_motion": "O 80%; bends As₂O₇ groups"}, {"frequency_cm-1": 457, "symmetry": "Au", "allowed_in": "infrared", "gruneisen_parameter": 0.77, "slope_cm-1_per_GPa": 4.4, "kinetic_energy_and_motion": "O 83%; bends As₂O₇ groups"}, {"frequency_cm-1": 460, "symmetry": "Bu", "allowed_in": "infrared", "gruneisen_parameter": 0.42, "slope_cm-1_per_GPa": 2.4, "kinetic_energy_and_motion": "O 89%; bends As₂O₇ groups"}, {"frequency_cm-1": 461, "symmetry": "Bg", "allowed_in": "Raman", "gruneisen_parameter": 0.42, "slope_cm-1_per_GPa": 2.4, "kinetic_energy_and_motion": "O 87%; bends As₂O₇ groups"}, {"frequency_cm-1": 463, "symmetry": "Bu", "allowed_in": "infrared", "gruneisen_parameter": 0.72, "slope_cm-1_per_GPa": 4.2, "kinetic_energy_and_motion": "O 84%; bends As₂O₇ groups"}, {"frequency_cm-1": 464, "symmetry": "Au", "allowed_in": "infrared", "gruneisen_parameter": 0.98, "slope_cm-1_per_GPa": 5.7, "kinetic_energy_and_motion": "O 82%; bends As₂O₇ groups"}, {"frequency_cm-1": 468, "symmetry": "Ag", "allowed_in": "Raman", "gruneisen_parameter": 0.75, "slope_cm-1_per_GPa": 4.4, "kinetic_energy_and_motion": "O 82%; bends As₂O₇ groups"}, {"frequency_cm-1": 469, "symmetry": "Bu", "allowed_in": "infrared", "gruneisen_parameter": 0.76, "slope_cm-1_per_GPa": 4.4, "kinetic_energy_and_motion": "O 84%; bends As₂O₇ groups"}, {"frequency_cm-1": 480, "symmetry": "Au", "allowed_in": "infrared", "gruneisen_parameter": 0.41, "slope_cm-1_per_GPa": 2.5, "kinetic_energy_and_motion": "O 85%; bends As₂O₇ groups"}, {"frequency_cm-1": 500, "symmetry": "Bg", "allowed_in": "Raman", "gruneisen_parameter": 0.96, "slope_cm-1_per_GPa": 6.0, "kinetic_energy_and_motion": "O 82%; bends As₂O₇ groups"}, {"frequency_cm-1": 546, "symmetry": "Au", "allowed_in": "infrared", "gruneisen_parameter": 0.53, "slope_cm-1_per_GPa": 3.6, "kinetic_energy_and_motion": "O 72%, As 26%; stretches As–O symmetrically"}, {"frequency_cm-1": 551, "symmetry": "Ag", "allowed_in": "Raman", "gruneisen_parameter": 0.5, "slope_cm-1_per_GPa": 3.4, "kinetic_energy_and_motion": "O 73%, As 26%; stretches As–O symmetrically"}, {"frequency_cm-1": 560, "symmetry": "Bg", "allowed_in": "Raman", "gruneisen_parameter": 0.49, "slope_cm-1_per_GPa": 3.4, "kinetic_energy_and_motion": "O 74%, As 25%; stretches As–O symmetrically"}, {"frequency_cm-1": 561, "symmetry": "Bu", "allowed_in": "infrared", "gruneisen_parameter": 0.6, "slope_cm-1_per_GPa": 4.2, "kinetic_energy_and_motion": "O 68%, As 28%; stretches As–O symmetrically"}, {"frequency_cm-1": 765, "symmetry": "Bu", "allowed_in": "infrared", "gruneisen_parameter": 0.57, "slope_cm-1_per_GPa": 5.4, "kinetic_energy_and_motion": "O 91%; stretches As–O"}, {"frequency_cm-1": 775, "symmetry": "Bg", "allowed_in": "Raman", "gruneisen_parameter": 0.58, "slope_cm-1_per_GPa": 5.6, "kinetic_energy_and_motion": "O 90%; stretches As–O"}, {"frequency_cm-1": 775, "symmetry": "Ag", "allowed_in": "Raman", "gruneisen_parameter": 0.57, "slope_cm-1_per_GPa": 5.5, "kinetic_energy_and_motion": "O 91%; stretches As–O"}, {"frequency_cm-1": 777, "symmetry": "Au", "allowed_in": "infrared", "gruneisen_parameter": 0.58, "slope_cm-1_per_GPa": 5.6, "kinetic_energy_and_motion": "O 88%; stretches As–O"}, {"frequency_cm-1": 810, "symmetry": "Ag", "allowed_in": "Raman", "gruneisen_parameter": 0.45, "slope_cm-1_per_GPa": 4.5, "kinetic_energy_and_motion": "O 82%, As 18%; stretches As–O antisymmetrically"}, {"frequency_cm-1": 816, "symmetry": "Au", "allowed_in": "infrared", "gruneisen_parameter": 0.4, "slope_cm-1_per_GPa": 4.1, "kinetic_energy_and_motion": "O 83%, As 17%; stretches As–O antisymmetrically"}, {"frequency_cm-1": 825, "symmetry": "Bu", "allowed_in": "infrared", "gruneisen_parameter": 0.59, "slope_cm-1_per_GPa": 6.0, "kinetic_energy_and_motion": "O 81%, As 19%; stretches As–O antisymmetrically"}, {"frequency_cm-1": 830, "symmetry": "Bg", "allowed_in": "Raman", "gruneisen_parameter": 0.51, "slope_cm-1_per_GPa": 5.3, "kinetic_energy_and_motion": "O 81%, As 19%; stretches As–O antisymmetrically"}, {"frequency_cm-1": 842, "symmetry": "Bg", "allowed_in": "Raman", "gruneisen_parameter": 0.5, "slope_cm-1_per_GPa": 5.3, "kinetic_energy_and_motion": "O 86%; stretches As–O"}, {"frequency_cm-1": 843, "symmetry": "Ag", "allowed_in": "Raman", "gruneisen_parameter": 0.59, "slope_cm-1_per_GPa": 6.2, "kinetic_energy_and_motion": "O 86%; stretches As–O"}, {"frequency_cm-1": 846, "symmetry": "Au", "allowed_in": "infrared", "gruneisen_parameter": 0.62, "slope_cm-1_per_GPa": 6.5, "kinetic_energy_and_motion": "O 83%, As 16%; stretches As–O antisymmetrically"}, {"frequency_cm-1": 849, "symmetry": "Bu", "allowed_in": "infrared", "gruneisen_parameter": 0.47, "slope_cm-1_per_GPa": 5.0, "kinetic_energy_and_motion": "O 84%, As 16%; stretches As–O"}, {"frequency_cm-1": 852, "symmetry": "Au", "allowed_in": "infrared", "gruneisen_parameter": 0.48, "slope_cm-1_per_GPa": 5.1, "kinetic_energy_and_motion": "O 83%, As 17%; stretches As–O antisymmetrically"}, {"frequency_cm-1": 852, "symmetry": "Bu", "allowed_in": "infrared", "gruneisen_parameter": 0.4, "slope_cm-1_per_GPa": 4.3, "kinetic_energy_and_motion": "O 97%; stretches As–O"}, {"frequency_cm-1": 858, "symmetry": "Ag", "allowed_in": "Raman", "gruneisen_parameter": 0.5, "slope_cm-1_per_GPa": 5.4, "kinetic_energy_and_motion": "O 89%; stretches As–O antisymmetrically"}, {"frequency_cm-1": 860, "symmetry": "Bg", "allowed_in": "Raman", "gruneisen_parameter": 0.45, "slope_cm-1_per_GPa": 4.8, "kinetic_energy_and_motion": "O 98%; stretches As–O"}, {"frequency_cm-1": 861, "symmetry": "Ag", "allowed_in": "Raman", "gruneisen_parameter": 0.4, "slope_cm-1_per_GPa": 4.2, "kinetic_energy_and_motion": "O 90%; stretches As–O"}, {"frequency_cm-1": 865, "symmetry": "Au", "allowed_in": "infrared", "gruneisen_parameter": 0.42, "slope_cm-1_per_GPa": 4.5, "kinetic_energy_and_motion": "O 93%; stretches As–O"}, {"frequency_cm-1": 865, "symmetry": "Bu", "allowed_in": "infrared", "gruneisen_parameter": 0.46, "slope_cm-1_per_GPa": 5.0, "kinetic_energy_and_motion": "O 86%; stretches As–O"}, {"frequency_cm-1": 873, "symmetry": "Bu", "allowed_in": "infrared", "gruneisen_parameter": 0.54, "slope_cm-1_per_GPa": 5.9, "kinetic_energy_and_motion": "O 85%, As 15%; stretches As–O antisymmetrically"}, {"frequency_cm-1": 879, "symmetry": "Ag", "allowed_in": "Raman", "gruneisen_parameter": 0.59, "slope_cm-1_per_GPa": 6.4, "kinetic_energy_and_motion": "O 85%, As 15%; stretches As–O antisymmetrically"}, {"frequency_cm-1": 883, "symmetry": "Bg", "allowed_in": "Raman", "gruneisen_parameter": 0.41, "slope_cm-1_per_GPa": 4.5, "kinetic_energy_and_motion": "O 80%, As 20%; stretches As–O antisymmetrically"}, {"frequency_cm-1": 890, "symmetry": "Au", "allowed_in": "infrared", "gruneisen_parameter": 0.5, "slope_cm-1_per_GPa": 5.5, "kinetic_energy_and_motion": "O 89%; stretches As–O"}, {"frequency_cm-1": 891, "symmetry": "Bg", "allowed_in": "Raman", "gruneisen_parameter": 0.59, "slope_cm-1_per_GPa": 6.5, "kinetic_energy_and_motion": "O 91%; stretches As–O"}, {"frequency_cm-1": 909, "symmetry": "Au", "allowed_in": "infrared", "gruneisen_parameter": 0.57, "slope_cm-1_per_GPa": 6.4, "kinetic_energy_and_motion": "O 84%, As 15%; stretches As–O antisymmetrically"}, {"frequency_cm-1": 910, "symmetry": "Ag", "allowed_in": "Raman", "gruneisen_parameter": 0.56, "slope_cm-1_per_GPa": 6.3, "kinetic_energy_and_motion": "O 88%; stretches As–O"}, {"frequency_cm-1": 914, "symmetry": "Bu", "allowed_in": "infrared", "gruneisen_parameter": 0.55, "slope_cm-1_per_GPa": 6.2, "kinetic_energy_and_motion": "O 85%; stretches As–O"}, {"frequency_cm-1": 938, "symmetry": "Bg", "allowed_in": "Raman", "gruneisen_parameter": 0.53, "slope_cm-1_per_GPa": 6.2, "kinetic_energy_and_motion": "O 81%, As 19%; stretches As–O antisymmetrically"}], "bulk_modulus_GPa": 80, "percent_change_of_axes_for_1_percent_of_volume": {"a": 0.31, "b": 0.22, "c": 0.42}}, "ground_state": {"method": "r²SCAN", "program": "dft", "energy_above_hull_meV_per_atom": 18, "magnetic_order": "antiferromagnetic"}, "notes_on_the_results": {"notes": ["A separate calculation of its harmonic spectrum, by frozen waves, found no imaginary mode at its own wavevectors.", "The remaining notes are on the crystal's structure and ground state.", "Without a U, the gap in r²SCAN of a compound with moments on an open d shell can be several times too narrow."]}, "run_times": {"this_property": ["r²SCAN relaxation in a fixed cell, 7 runs (44 atoms, 72 k-points, spin-polarised): from 2.1 min (4 steps) to 4.9 min (7 steps) on 16 vCPUs (AMD EPYC), summing to 25 min.", "r²SCAN finite-difference Γ-point phonons with their ground state, 3 runs (44 atoms, 24 k-points, spin-polarised): 52 to 77 min each on 16 vCPUs (Intel Xeon), summing to 3.2 h.", "Together these used 57 vCPU-hours."]}}